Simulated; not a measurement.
{"formula": "Mg3Ir", "space_group": "P6_3cm", "property": "orbital make-up of the electronic states", "method": {"name": "r²SCAN, with Löwdin's projections of the states", "program": "our DFT code", "known_error": "In our tests on 61 crystals, our DFT code and VASP agreed within 0.05 eV on a centre and 1 point on a share nine times in ten, but another choice of orbitals often changes a share by 10 to 60% of itself, and typically moves a centre by 0.1 eV, or by 0.3 for an early metal's d and 0.7 for a metal's p."}, "notes": ["Our DFT code projects the states on free atoms' orbitals, made orthogonal by Löwdin's method, and our own script averages over energy, so counts and shares are approximate.", "A shell's centre is the mean energy of the middle 80% of its filled states, over all its element's atoms, and its marks are the means around their 10% and 90% points. Its count includes its share of the bonds, so a formally empty shell has one too.", "Energies are from the Fermi level, and states are counted down to −12 eV. A shell may have gaps between its marks, so its centre is a mean and needn't be a level. Weight in a distant band can pull a mark far out, and the centre too.", "Densities of states are of both spins, and are converged to about 5%, except beside narrow peaks and in dips. Those at the Fermi level are averaged over about 0.1 eV, so beside a steep edge they take in its tail.", "These states are calculated without spin–orbit coupling, which would split Ir 5d."], "caution": "Some of these results are doubtful; see the notes after them.", "structure": {"cell": {"a": 7.856, "c": 8.204}, "sites": [["Mg", "2a", 0, 0, 0], ["Mg", "4b", "1/3", "2/3", 0.1095], ["Mg", "6c", 0.2872, 0, 0.2368], ["Mg", "6c", 0.3714, 0, 0.8961], ["Ir", "6c", 0.3282, 0, 0.567]], "relaxed_in": "r²SCAN", "starting_structure": "a calculated one from the Materials Project"}, "values": {"filled_shells": {"Ir 5d": {"electrons_per_atom": 8.9, "centre_eV": -2.24, "lower_mark_eV": -3.3, "upper_mark_eV": -1.4}}, "states_at_the_fermi_level_per_eV_per_atom": 0.34, "mean_states_per_eV_per_atom_in_ranges_from_the_fermi_level": {"−1.5 to 0 eV": 0.35, "−0.3 to 0 eV": 0.37, "0 to 0.3 eV": 0.31, "0 to 1.5 eV": 0.37}, "shares_at_the_fermi_level_percent": {"Ir 5d": 23, "the rest": 77}, "states_at_the_fermi_level_per_eV_per_atom_of_its_element": {"Ir 5d": 0.31}}, "ground_state": {"method": "r²SCAN", "program": "our DFT code", "energy_above_hull_meV_per_atom": 0, "magnetic_order": "none"}, "notes_on_the_results": {"notes": ["Within 1.5 eV of the Fermi level the density of states, per eV and atom and averaged over about 0.1 eV, is highest (0.85) at the lower end of that range. Within 1.5 eV of the Fermi level it is lowest (0.22) at −1.10 eV.", "The rest of the states lies in shells that aren't named, such as most elements' outer s, or in no orbital, as between the atoms. At the Fermi level it is so large that the named shells are a poor description. Most metals' empty p shells aren't projected on, so their neighbours' counts and shares take in part of that weight."]}, "run_times": {"this_property": ["Our DFT code, r²SCAN single point with density of states (24 atoms, 5×5×5 k-mesh, 800-point k-mesh for the density of states): 58 s on 16 vCPUs (AMD EPYC)."]}}